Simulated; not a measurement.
{"fragment": "Ru(acac)3", "formula": "RuC15H21O6", "abbreviations": {"acac": "acetylacetonate, C5H7O2"}, "face": "RuAl(100)", "about": "Part of a network of reactions for the thermal atomic layer deposition of RuAl on itself. The slab was cut from the crystal at rev-vdW-DF2's lattice (a = 2.993 Å), and is 8.8 Å thick, with its lowest 57% of atoms held and Al outermost. In rev-vdW-DF2 it had the lowest surface energy of 8 endings of 5 low-index faces that aren't polar, each in its smallest cell, at chemical potentials midway between those of the film's equilibria with its two neighbouring solids. In rev-vdW-DF2's tests of this slab with Cl, CO and an adatom, a finer k-mesh than the energies' moved an energy of adsorption by up to 0.02 eV (0.9%), a wider cell (where the site was the same) by 0.02 eV (0.9%), and more held layers by 0.02 eV (1.2%), where the percentages are of those energies' mean size.", "method": "Plane-wave PAW DFT. rev-vdW-DF2 made the structures and vibrations, from starts that learned potentials proposed, and r²SCAN+rVV10, optB88-vdW and RPBE are single points on those structures. optB88-vdW is close kin to rev-vdW-DF2, so their agreement shows little, and RPBE has no dispersion, so it binds large fragments too weakly. A star marks what is adsorbed. Each fragment is alone in its cell on a clean face, where a film that grows is crowded and rough. Energies are electronic, with no zero-point energy unless they say so. The slab is Al72Ru54, with its lowest 72 atoms held, in a cell of 1.61 nm² by 30 Å, with a dipole correction. Its k-mesh is 2×2 shifted for structures and 3×3 for energies, which are extrapolated from a Gaussian smearing of 0.2 eV. Each energy had a search for lower electronic states. rev-vdW-DF2's also tested for a magnet, and the other methods have spin only where it found one. Free molecules and solids were relaxed in rev-vdW-DF2 too, in cells and meshes of their own, and each method has one cutoff for them and the slab. Atoms count as bonded within 1.22 times the sum of their covalent radii plus 0.1 Å, and hollows of different stacking aren't told apart. Wavenumbers are with the slab held still, so by the reduced mass the stretch of a bond to one of its atoms is too low, by up to about half where that atom is much the lighter.", "search": "The learned potential PET-MAD relaxed 112 starts, which were made by bringing the free molecule down onto the face, so a form that lies behind a barrier isn't among them. It then tried 96 changes to the lowest. Another learned potential relaxed 144 more starts. DFT relaxed 4 of the proposed structures. Its metal stayed off the slab. ", "known_errors": ["Against 9 binding energies of H, O and small molecules on Ru, Rh and Ir, derived from measurements, the mean absolute error was 0.33 eV (29% of the mean size) in rev-vdW-DF2, 0.49 (43%) in r²SCAN+rVV10, 0.33 (29%) in optB88-vdW and 0.29 (25%) in RPBE. In rev-vdW-DF2, all of them were too strong. RPBE's error is mostly that of NH₃ and two alkanes, which it binds too weakly or not at all. In rev-vdW-DF2, 7 differences between them of over 0.2 eV (0.61 on average) were 25% off, and 100% had the right sign. So rev-vdW-DF2 missed our pass mark (0.2 eV and 25%, with differences under 50% off and 85% right in sign). Trends between faces are barely tested. No measured case had a halogen, a precursor or a large ligand, or was on Mo or a compound.", "In all 26 whole reactions that were checked against tabulated enthalpies (of metal halides, carbonyls and RuO₄), all four methods put the way from the gaseous precursor to the film too far uphill, by a mean 1.6 to 1.9 eV a molecule (47% to 57% of the mean size). Their spread doesn't show this error, and how it's shared among the steps is unknown.", "A random 75 early fragments were searched again, about three times as hard and from another seed. In rev-vdW-DF2 that found a state over 0.1 eV lower (3% of a mean formation energy) in 6 of them, by at most 0.8 eV. The larger ones among them had had about 50 to 65 starts on PET-MAD, where later ones have 112."], "adsorption_energy_eV": {"reaction": "Ru(acac)3(g) → Ru(acac)3*", "unpaired_electrons_in_the_gas": 1, "r²SCAN+rVV10": -3.42, "optB88-vdW": -3.85, "RPBE": -0.87, "signs": "agree"}, "formation_energy_eV": {"reaction": "Ru(solid) + 15 CH4(g) + 6 H2O(g) → Ru(acac)3* + 25.5 H2(g)", "r²SCAN+rVV10": 15.49, "optB88-vdW": 12.56, "RPBE": 19.1, "signs": "agree"}, "desorption": {"about": "Whole, by detailed balance with an ideal gas, assuming that every collision sticks with no barrier, on 15 sites a nm². It may react sooner. The adsorbate's atoms vibrate harmonically on a rigid slab, with imaginary modes and those under 50 cm⁻¹ raised to that, which understates the entropy of what is loosely bound.", "°C": [200, 300, 400], "rev-vdW-DF2_zero_point_change_on_adsorbing_eV": -0.05, "free_energy_of_adsorption_at_10_Pa_eV": {"rev-vdW-DF2": [-1.77, -1.4, -1.04], "r²SCAN+rVV10": [-1.7, -1.34, -0.97], "optB88-vdW": [-2.13, -1.77, -1.4]}, "log10_rate_constant_per_s": {"rev-vdW-DF2": [-15.2, -8.7, -4.2], "r²SCAN+rVV10": [-14.5, -8.2, -3.7], "optB88-vdW": [-19.1, -12.0, -7.0], "range": [4.6, 3.8, 3.3]}, "unbound_at_this_structure_or_too_weakly_bound_for_a_rate_in": ["RPBE"]}, "in_rev-vdW-DF2": {"bonded": "C to 1 Al; O to 1 Al (×3)", "bonds_to_the_slab_Å": {"C20–Al(s)": [2.16], "O21–Al(s)": [1.85], "O29–Al(s)": [1.85], "O43–Al(s)": [1.89]}, "own_bonds_Å": {"C2–C6": 1.51, "Ru1–O7": 2.0, "C6–O7": 1.28, "C6–C8": 1.41, "C8–C10": 1.4, "C10–C11": 1.51, "Ru1–O15": 1.99, "C10–O15": 1.29, "C16–C20": 1.52, "Ru1–O21": 2.11, "C20–O21": 1.46, "C20–C22": 1.46, "C22–C24": 1.38, "C24–C25": 1.5, "Ru1–O29": 2.21, "C24–O29": 1.39, "C30–C34": 1.5, "Ru1–O35": 2.0, "C34–O35": 1.27, "C34–C36": 1.43, "C36–C38": 1.38, "C38–C39": 1.5, "Ru1–O43": 2.34, "C38–O43": 1.34}, "bader_charge_e": -2.57, "bader_charges_e": {"Ru1": 1.3, "C2": 0.02, "C6": 0.73, "O7": -1.08, "C8": -0.07, "C10": 0.71, "C11": 0.03, "O15": -1.06, "C16": 0.03, "C20": -0.02, "O21": -1.24, "C22": -0.09, "C24": 0.33, "C25": 0.03, "O29": -1.28, "C30": 0.02, "C34": 0.76, "O35": -1.07, "C36": -0.05, "C38": 0.61, "C39": -0.01, "O43": -1.31}, "work_function_eV": {"clean": 3.39, "with_it": 3.21}, "largest_move_of_a_slab_atom_Å": 0.23, "wavenumbers_cm-1": "35 41 44 52 57 68 76 83 87 94 96 105 126 143 166 169 174 180 186 187 195 207 220 224 231 234 237 255 262 280 293 298 308 342 347 384 400 410 434 459 461 470 479 491 526 557 569 579 604 621 638 657 679 685 748 760 773 831 858 898 919 926 929 935 983 984 985 1000 1002 1007 1009 1010 1011 1012 1015 1033 1142 1157 1184 1187 1234 1260 1282 1334 1336 1340 1341 1344 1347 1353 1397 1403 1404 1406 1408 1418 1421 1422 1424 1427 1429 1439 1454 1475 1506 1509 1530 1550 2887 2891 2902 2915 2939 2942 2945 2946 2954 2980 2989 2993 2996 3001 3027 3040 3042 3044 3045 3072 3103", "poses_and_their_eV_above_it_on_the_structures_mesh": [["C to 1 Al; O to 1 Al (×3)", 0.0], ["O to 1 Al (×3); C to 1 Al", 0.08], ["O to 1 Al (×3); C to 1 Al (×2)", 0.44]], "structure_Å": "Ru1 0.00 0.00 3.06; C2 -1.67 2.84 5.79; H3 -0.78 3.46 6.03; H4 -2.25 3.39 5.04; H5 -2.27 2.73 6.70; C6 -1.23 1.51 5.23; O7 -0.65 1.59 4.09; C8 -1.44 0.33 5.96; H9 -1.91 0.44 6.94; C10 -1.12 -0.97 5.55; C11 -1.40 -2.14 6.47; H12 -0.48 -2.70 6.65; H13 -2.11 -2.82 5.98; H14 -1.82 -1.81 7.43; O15 -0.61 -1.31 4.42; C16 -3.75 -1.02 3.07; H17 -3.36 -0.69 4.04; H18 -4.41 -1.89 3.23; H19 -4.38 -0.20 2.67; C20 -2.63 -1.34 2.10; O21 -1.78 -0.17 1.93; C22 -1.91 -2.58 2.41; H23 -2.53 -3.38 2.83; C24 -0.56 -2.86 2.30; C25 0.05 -4.04 3.00; H26 0.45 -3.69 3.97; H27 0.89 -4.46 2.43; H28 -0.69 -4.84 3.19; O29 0.35 -1.88 1.95; C30 4.04 0.16 4.57; H31 4.69 -0.12 3.72; H32 3.88 -0.73 5.19; H33 4.57 0.93 5.14; C34 2.73 0.67 4.04; O35 1.78 -0.18 3.94; C36 2.57 2.05 3.73; H37 3.23 2.74 4.26; C38 1.60 2.62 2.93; C39 1.28 4.07 3.05; H40 0.27 4.15 3.50; H41 2.00 4.60 3.70; H42 1.23 4.58 2.07; O43 0.88 1.91 2.04; Al(s) -3.42 -1.77 0.13; Al(s) -1.44 0.26 0.16; Al(s) 0.71 -1.79 0.14; Al(s) 0.72 2.34 0.21"}, "run_times": ["a search for a fragment's poses with the learned potential PET-MAD (169 atoms): 2,971 s on 16 vCPUs (AMD EPYC).", "relaxations with a learned potential, and not DFT (169 atoms): 54 s on one shared H100.", "rev-vdW-DF2 relaxation of a slab, 5 runs (126 to 169 atoms): 84 to 1,823 s each on 16 vCPUs (AMD EPYC).", "rev-vdW-DF2 single point on a slab, with a search for lower electronic states, 3 runs (126 to 169 atoms): 59 to 556 s each on 16 vCPUs (AMD EPYC).", "r²SCAN+rVV10 single point on a slab, with a search for lower electronic states, 2 runs (126 to 169 atoms): 273 to 325 s each on 16 vCPUs (AMD EPYC).", "optB88-vdW single point on a slab, with a search for lower electronic states, 2 runs (126 to 169 atoms): 100 to 124 s each on 16 vCPUs (AMD EPYC).", "RPBE single point on a slab, with a search for lower electronic states, 2 runs (126 to 169 atoms): 68 to 100 s each on 16 vCPUs (AMD EPYC).", "rev-vdW-DF2 force constants of an adsorbate by finite differences in the DFT code, 8 runs (169 atoms): 862 to 1,463 s each on 16 vCPUs (AMD EPYC)."]}